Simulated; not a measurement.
{"formula": "C15H14CoN2O4", "space_group": "P-1", "property": "Bader charges", "method": {"name": "r²SCAN+rVV10, with Bader's analysis of the density", "program": "our DFT code", "known_error": "In our tests on over 100 crystals, our DFT code's and VASP's mean charges of an element differed by 0.01 e in the median, and by about 0.3 e at most, in perchlorates, where our DFT code's match a calculation with all the electrons."}, "notes": ["Sites are numbered by element in the order of the structure's list, and are given only where an element's atoms differ by 0.05 e or more.", "A Bader charge is not an oxidation state: in a salt it's usually smaller, and in an alloy it also counts how the atoms share the space.", "Our own script averages the atoms' charges, and gives any maximum of the density on a bond between two like atoms of a non-metal or metalloid to those atoms.", "The remaining notes are on the crystal's structure and ground state.", "Without a U, the gap in r²SCAN+rVV10 of a compound with moments on an open d shell can be several times too narrow.", "r²SCAN+rVV10 can choose the wrong magnetic order, or give one to a crystal that really has none."], "values": {"mean_charges_e": {"N": -1.32, "H": 0.07, "Co": 1.42, "C": 0.36, "O": -1.27}, "charges_of_unlike_sites_e": {"H1": 0.02, "H2": 0.11, "H3": 0.1, "H4": 0.04, "H5": 0.02, "H6": 0.03, "H7": 0.14, "H8": 0.09, "H9": 0.02, "H10": 0.09, "H11": 0.02, "H12": 0.09, "H13": 0.13, "H14": 0.06, "C1": 1.67, "C2": 0.04, "C3": 1.7, "C4": 0.52, "C5": 0.53, "C6": -0.01, "C7": 0.0, "C8": -0.04, "C9": -0.03, "C10": 0.53, "C11": 0.54, "C12": -0.01, "C13": -0.02, "C14": -0.04, "C15": -0.04}, "mean_basin_volumes_Å3": {"N": 12.9, "H": 6.1, "Co": 9.7, "C": 9.3, "O": 15.6}}, "structure": {"cell": {"a": 8.603, "b": 8.708, "c": 9.663, "alpha": 95.5, "beta": 103.76, "gamma": 102.51}, "sites": [["N", "2i", 0.1788, 0.1568, 0.3337], ["N", "2i", 0.1965, 0.8342, 0.0329], ["H", "2i", 0.0096, 0.3195, 0.6844], ["H", "2i", 0.051, 0.9508, 0.3826], ["H", "2i", 0.0655, 0.6234, 0.0759], ["H", "2i", 0.1486, 0.504, 0.5356], ["H", "2i", 0.1712, 0.2603, 0.6299], ["H", "2i", 0.2298, 0.4588, 0.925], ["H", "2i", 0.2645, 0.9418, 0.5983], ["H", "2i", 0.2651, 0.6155, 0.2965], ["H", "2i", 0.3257, 0.5595, 0.682], ["H", "2i", 0.3281, 0.3601, 0.2996], ["H", "2i", 0.3619, 0.3548, 0.8666], ["H", "2i", 0.3514, 0.0395, 0.0084], ["H", "2i", 0.4318, 0.9466, 0.7722], ["H", "2i", 0.442, 0.6262, 0.4861], ["Co", "2i", 0.014, 0.8409, 0.8458], ["C", "2i", 0.1192, 0.636, 0.7193], ["C", "2i", 0.1432, 0.3508, 0.6991], ["C", "2i", 0.1598, 0.2089, 0.9205], ["C", "2i", 0.1658, 0.0419, 0.4161], ["C", "2i", 0.178, 0.7178, 0.1134], ["C", "2i", 0.1915, 0.5129, 0.6533], ["C", "2i", 0.2313, 0.3519, 0.8566], ["C", "2i", 0.288, 0.0379, 0.537], ["C", "2i", 0.2937, 0.7142, 0.2392], ["C", "2i", 0.32, 0.2714, 0.3708], ["C", "2i", 0.337, 0.9491, 0.0768], ["C", "2i", 0.4335, 0.1595, 0.5793], ["C", "2i", 0.4385, 0.8365, 0.2875], ["C", "2i", 0.4481, 0.2771, 0.4907], ["C", "2i", 0.4589, 0.9555, 0.201], ["O", "2i", -0.0107, 0.5936, 0.76], ["O", "2i", 0.1058, 0.0759, 0.8402], ["O", "2i", 0.1613, 0.2326, 0.052], ["O", "2i", 0.1893, 0.7824, 0.7339]], "relaxed_in": "r²SCAN+rVV10", "starting_structure": "a measured one from the Crystallography Open Database"}, "ground_state": {"method": "r²SCAN+rVV10", "program": "our DFT code", "energy_above_hull_meV_per_atom": 168, "magnetic_order": "antiferromagnetic"}, "notes_on_the_results": {"notes": ["The basins leave out 5% of the cell, where the density is under 0.001 electrons per bohr³."]}, "run_times": {"this_property": ["Our DFT code, r²SCAN+rVV10 single point with Bader charges (144 atoms, 36 k-points, spin-polarised): 7.4 min on 16 vCPUs (AMD EPYC)."]}}